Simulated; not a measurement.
{"formula": "Hf2ON2", "space_group": "P1", "property": "Bader charges", "method": {"name": "r²SCAN, with Bader's analysis of the density", "program": "our DFT code", "known_error": "In our tests on over 100 crystals, our DFT code's and VASP's mean charges of an element differed by 0.01 e in the median, and by about 0.3 e at most, in perchlorates, where our DFT code's match a calculation with all the electrons."}, "notes": ["Sites are numbered by element in the order of the structure's list, and are given only where an element's atoms differ by 0.05 e or more.", "A Bader charge is not an oxidation state: in a salt it's usually smaller, and in an alloy it also counts how the atoms share the space.", "Our own script averages the atoms' charges, and gives any maximum of the density on a bond between two like atoms of a non-metal or metalloid to those atoms.", "The values leave out spin–orbit coupling.", "The remaining notes are on the crystal's structure and ground state.", "The gap in r²SCAN is typically 20 to 30% too narrow, by our tests."], "structure": {"cell": {"a": 8.698, "b": 8.701, "c": 8.708, "alpha": 109.4, "beta": 109.53, "gamma": 109.43}, "sites": [["Hf", "1a", 0, 0, 0], ["Hf", "1a", 0.0003, 0.4988, 0.5009], ["Hf", "1a", 0.0344, 0.7406, 0.2729], ["Hf", "1a", 0.2194, 0.9568, 0.745], ["Hf", "1a", 0.2521, 0.2051, 0.4489], ["Hf", "1a", 0.2537, 0.7054, 0.961], ["Hf", "1a", 0.295, 0.5288, 0.2456], ["Hf", "1a", 0.4754, 0.2478, 0.2118], ["Hf", "1a", 0.5093, 0.9967, 0.4893], ["Hf", "1a", 0.517, 0.4935, 0.0045], ["Hf", "1a", 0.5349, 0.7457, 0.7899], ["Hf", "1a", 0.7242, 0.4474, 0.744], ["Hf", "1a", 0.7468, 0.271, 0.0279], ["Hf", "1a", 0.7627, 0.78, 0.5295], ["Hf", "1a", 0.7833, 0.0215, 0.2396], ["Hf", "1a", 0.9593, 0.2307, 0.707], ["O", "1a", 0.0412, 0.4783, 0.2586], ["O", "1a", 0.0583, 0.2698, 0.5133], ["O", "1a", 0.2305, 0.4444, 0.9603], ["O", "1a", 0.2417, 0.9545, 0.006], ["O", "1a", 0.2792, 0.0042, 0.5434], ["O", "1a", 0.4547, 0.4559, 0.7199], ["O", "1a", 0.4911, 0.7478, 0.5279], ["O", "1a", 0.7694, 0.7133, 0.751], ["N", "1a", 0.0183, 0.0378, 0.7728], ["N", "1a", 0.2254, 0.2646, 0.2304], ["N", "1a", 0.2642, 0.7612, 0.2222], ["N", "1a", 0.2782, 0.7323, 0.7202], ["N", "1a", 0.4671, 0.2165, 0.9463], ["N", "1a", 0.5105, 0.227, 0.4607], ["N", "1a", 0.5352, 0.759, 0.0387], ["N", "1a", 0.5472, 0.5265, 0.2664], ["N", "1a", 0.732, 0.9792, 0.4498], ["N", "1a", 0.7351, 0.2541, 0.271], ["N", "1a", 0.7412, 0.2135, 0.7655], ["N", "1a", 0.7618, 0.0201, 0.9773], ["N", "1a", 0.7771, 0.5358, 0.0278], ["N", "1a", 0.958, 0.7177, 0.4792], ["N", "1a", 0.9708, 0.5035, 0.7343], ["N", "1a", 0.9977, 0.9504, 0.2273]], "relaxed_in": "r²SCAN", "starting_structure": "a calculated one from the Materials Project"}, "values": {"mean_charges_e": {"Hf": 2.51, "O": -1.42, "N": -1.8}, "charges_of_unlike_sites_e": {"Hf1": 2.51, "Hf2": 2.52, "Hf3": 2.5, "Hf4": 2.52, "Hf5": 2.54, "Hf6": 2.52, "Hf7": 2.57, "Hf8": 2.49, "Hf9": 2.51, "Hf10": 2.51, "Hf11": 2.52, "Hf12": 2.5, "Hf13": 2.49, "Hf14": 2.51, "Hf15": 2.47, "Hf16": 2.5}, "mean_basin_volumes_Å3": {"Hf": 10.7, "O": 13.1, "N": 14.4}}, "ground_state": {"method": "r²SCAN", "program": "our DFT code", "energy_above_hull_meV_per_atom": 0, "magnetic_order": "none"}, "run_times": {"this_property": ["Our DFT code, r²SCAN single point with Bader charges (40 atoms, 96 k-points): 1.9 min on 16 vCPUs (AMD EPYC)."]}}